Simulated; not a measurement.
{"formula": "LiPF6", "space_group": "R-3", "property": "infrared spectrum", "method": {"name": "r²SCAN, from the harmonic vibrations at Γ and the Born charges", "program": "dft", "known_error": "In our tests of r²SCAN on 200 measured infrared and Raman lines of 41 crystals, half of the frequencies were within 1.6% and nine in ten within 7%, soft ones worst, but no intensity was compared with a measurement."}, "notes": ["By symmetry, the optical modes are 3Ag + 3Eg, seen in Raman spectra alone; and 4Au + 4Eu, seen in infrared spectra alone.", "Only a few kinds of bond are examined in naming a mode's motion, so it may also stretch others.", "The lines are at their harmonic, transverse frequencies. Stability away from Γ wasn't calculated. Intensities are areas, averaged over directions and for a mole of the formula as it's written. A relative one has the largest as 100, and is null where symmetry forbids the line. Brackets give the direction of the field that is absorbed. Only the main shares of the kinetic energy are given.", "The remaining notes are on the crystal's structure and ground state.", "The gap of a halide in r²SCAN is typically 25 to 35% too narrow, by our tests."], "structure": {"cell": {"a": 4.843, "c": 12.631}, "sites": [["Li", "3a", 0, 0, 0], ["P", "3b", 0, 0, 0.5], ["F", "18f", 0.0418, 0.4189, 0.2405]], "relaxed_in": "r²SCAN", "starting_structure": "a calculated one from the Materials Project"}, "values": {"infrared_active_lines": 8, "strongest_line_cm-1": 799, "its_intensity_km_per_mol": 1205, "total_intensity_km_per_mol": 2866, "highest_polar_longitudinal_frequency_cm-1": 934, "lines": [{"frequency_cm-1": 102, "symmetry": "Eg", "relative_intensity": null, "raman_active": true, "kinetic_energy": "F 100%", "motion": "turns PF₆ groups"}, {"frequency_cm-1": 124, "symmetry": "Ag", "relative_intensity": null, "raman_active": true, "kinetic_energy": "F 100%", "motion": "turns PF₆ groups"}, {"frequency_cm-1": 266, "symmetry": "Au (∥ c)", "relative_intensity": 26, "raman_active": false, "kinetic_energy": "Li 84%, F 16%"}, {"frequency_cm-1": 273, "symmetry": "Eu (⊥ c)", "relative_intensity": 45, "raman_active": false, "kinetic_energy": "Li 84%"}, {"frequency_cm-1": 309, "symmetry": "Eu (⊥ c)", "relative_intensity": 5, "raman_active": false, "kinetic_energy": "F 92%", "motion": "bends PF₆ groups"}, {"frequency_cm-1": 324, "symmetry": "Au (∥ c)", "relative_intensity": 3, "raman_active": false, "kinetic_energy": "F 93%", "motion": "bends PF₆ groups"}, {"frequency_cm-1": 468, "symmetry": "Ag", "relative_intensity": null, "raman_active": true, "kinetic_energy": "F 100%", "motion": "bends PF₆ groups"}, {"frequency_cm-1": 469, "symmetry": "Eg", "relative_intensity": null, "raman_active": true, "kinetic_energy": "F 100%", "motion": "bends PF₆ groups"}, {"frequency_cm-1": 551, "symmetry": "Eg", "relative_intensity": null, "raman_active": true, "kinetic_energy": "F 100%", "motion": "stretches P–F antisymmetrically"}, {"frequency_cm-1": 551, "symmetry": "Au (∥ c)", "relative_intensity": 2, "raman_active": false, "kinetic_energy": "F 76%, P 20%", "motion": "bends PF₆ groups"}, {"frequency_cm-1": 555, "symmetry": "Eu (⊥ c)", "relative_intensity": 8, "raman_active": false, "kinetic_energy": "F 75%, P 22%", "motion": "bends PF₆ groups"}, {"frequency_cm-1": 747, "symmetry": "Ag", "relative_intensity": null, "raman_active": true, "kinetic_energy": "F 100%", "motion": "stretches P–F symmetrically"}, {"frequency_cm-1": 799, "symmetry": "Eu (⊥ c)", "relative_intensity": 100, "raman_active": false, "kinetic_energy": "P 57%, F 42%", "motion": "stretches P–F antisymmetrically"}, {"frequency_cm-1": 810, "symmetry": "Au (∥ c)", "relative_intensity": 49, "raman_active": false, "kinetic_energy": "P 59%, F 40%", "motion": "stretches P–F antisymmetrically"}]}, "ground_state": {"method": "r²SCAN", "program": "dft", "energy_above_hull_meV_per_atom": 0, "magnetic_order": "none"}, "notes_on_the_results": {"notes": ["The Born charges, as means over directions and each element's atoms, are 1.18 for Li, 3.96 for P and −0.86 for F. A line's dipole needn't follow from the mean Born charges, since their principal values run from −1.37 to −0.59 for F."]}, "run_times": {"this_property": ["r²SCAN DFPT Γ-point phonons, permittivity and Born charges with their ground state (8 atoms, 5×5×5 k-mesh, further k-points of its own for the field's response): 11 s on 16 vCPUs (Intel Xeon)."]}}